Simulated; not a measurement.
{"property": "how strain changes a hop's barrier", "host": "α-quartz", "formula": "SiO2", "defect": "an interstitial Na", "symbol": "Na_i", "method": "Plane-wave PAW DFT in our DFT code, in a supercell of 144 sites with one k-point away from Γ, Gaussian smearing of 0.01 eV and no symmetry, at 0 K and without vibrations, dispersion or spin–orbit coupling. The starts are the lowest form and the highest saddle of the lowest path for long-range travel that a search with elastic bands had found in r²SCAN, without strain and with an older build. r²SCAN relaxed the atoms to 0.005 eV/Å without strain, and to 0.01 at each strain of the series. The saddle, to twice those forces, came from a minimum-mode search that tested its curvature and order once but not its ends, and was mostly followed by relaxations across that mode and our own Newton steps along it. HSE06 and PBEsol each moved the atoms again, without strain. Each method has its own lattice and elastic constants, and its cutoff's middle is 570 eV in r²SCAN, 510 eV in HSE06 and 510 eV in PBEsol. Each relaxed cell was searched for lower electronic states. A strained one starts from the unstrained structure and magnetic order, so another form may come lower under strain. Dipoles come from the stress less the perfect supercell's, averaged over the defect's own symmetry. Charged formation energies have Kumagai and Oba's correction, with r²SCAN's static permittivity and its slope in the strain. Their dipoles take the band edge's own slope, in place of the program's estimated offset. A barrier is a plain difference of energies.", "known_error": "This kind missed its check against measurements. The main methods missed five measured migration volumes, all small, by 93% of their mean size on average. Only one was in a host with a gap, germanium, where r²SCAN has the right sign but over twice the size. No saddle's anisotropy was checked. A migration volume can depend on the supercell's size, mostly in oxides and Ge. In r²SCAN a larger supercell changed 13 of 77 migration volumes by over 10% and 0.5 Å³, with a median of 19% among those. Ten of them were among the 32 in oxides, and two among the five in Ge.", "definitions": "Strain and stress are positive in tension. The conventional cell's a lies along x and its b in the plane of x and y, and tensors are listed as xx, yy, zz, yz, xz and xy. The elastic dipole is minus the formation energy's slope in the strain, with the atoms' chemical potentials fixed. The relaxation volume is that energy's slope in the pressure, where 1 Å³ is 6.24 meV/GPa. It's the crystal's change of volume at a fixed number of sites. An atom's listed neighbours are only its nearest, and may leave out bonds that are over about a tenth longer. A charged defect's values depend on where its electrons go, and have the Fermi level tied to the valence band's top unless they name the conduction band. Where a strain splits either edge, dipoles and slopes take its mean. The barrier is the saddle's energy over the lowest form's, which needn't lie beside it, and leaves out the defect's formation. The migration dipole is the saddle's less the mean over the lowest form's orientations, and a positive migration volume means that pressure raises the barrier. Under biaxial strain the crystal is a film on the named plane with a free face, and under uniaxial stress a bar along the named direction with free sides, both by linear elasticity. Planes or directions that are alike in r²SCAN are listed apart where another method tells them apart. They may be alike only by chance. Otherwise that method's state has less symmetry, or a slight distortion was averaged away in r²SCAN, and then which of them is singled out is arbitrary. Slopes are for the printed orientation under each equivalent plane or direction. The series takes at each sign the one that lowers the energy most, as if the defect could turn, and does so for the form and the saddle separately, so it gives the easiest copy of this hop, which needn't be enough for long-range travel. The barrier's slopes hold only while a strain splits the lowest form's orientations by less than kT.", "notes": ["In this host relaxation volumes, and the slopes that follow from them, can depend on the supercell's size. In r²SCAN a larger supercell changed 5 of 14 tested states' relaxation volumes in this host by 12 to 26%.", "The search for this path had a higher r²SCAN barrier in a larger supercell, so the barrier here, and any rate from it, probably depends on the cell's size.", "This charge needn't be the stable one at a given Fermi level.", "Without strain, one such path runs only along one line, or any equivalent one, and the search found none as low that spreads further."], "host_crystal": {"space_group": "P3_221", "a_b_c_Å": {"r²SCAN": [4.919, 4.919, 5.416], "HSE06": [4.982, 4.982, 5.467], "PBEsol": [4.949, 4.949, 5.441]}, "volume_per_atom_Å3": {"r²SCAN": 12.61, "HSE06": 13.06, "PBEsol": 12.82}, "bulk_modulus_GPa": {"r²SCAN": 38, "HSE06": 32, "PBEsol": 31}, "elastic_constants_in_r²SCAN_GPa": {"C11": 86, "C12": 9, "C13": 12, "C14": 18, "C24": -18, "C33": 106, "C44": 59, "C56": 18, "C66": 39}, "band_gap_eV": {"r²SCAN": 6.61, "HSE06": 7.7, "PBEsol": 5.73}, "gap_under_pressure_meV_per_GPa": {"r²SCAN": 93.1, "HSE06": 105.0, "PBEsol": 78.1}}, "lowest_form": {"charge": 1, "net_spin_μB": 0, "structure_in_r²SCAN": {"point_group_within_0.1_Å": "1", "in_words": "One Na lies between the sites, with 2 O at 2.16 to 2.17 Å, 4 O at 2.36 to 2.52 Å and 4 Si at 2.81 to 2.90 Å. The host's other largest moves are O by 0.39 Å, O by 0.37 Å and Si by 0.31 Å.", "nearest_atoms_Å": ["Na 0.00 0.00 0.00", "O 0.08 -2.15 -0.11", "O 0.17 2.12 0.46", "O -1.77 -0.81 -1.32", "O 1.23 1.15 -1.70", "O -1.63 0.69 1.67", "O 1.11 -1.06 2.00", "Si -1.40 -2.30 -0.78", "Si -1.31 2.20 1.14", "Si 1.24 2.48 -0.73", "Si 1.16 -2.42 1.09"]}, "Bader_charges_and_volumes_in_r²SCAN": "Na +0.88 e and 7.8 Å³; the perfect host's O -1.68 e and 17.6 Å³; the perfect host's Si +3.37 e and 2.7 Å³", "elastic_dipole_eV": {"r²SCAN": [1.3, 7.2, 1.2, 0.8, -0.3, 0.1], "HSE06": [1.0, 6.1, 0.4, 0.5, -0.3, 0.1], "PBEsol": [1.1, 6.3, 0.9, 0.6, -0.3, 0.1]}, "relaxation_volume_Å3": {"r²SCAN": 14.2, "HSE06": 13.3, "PBEsol": 15.1}, "relaxation_volume_with_the_Fermi_level_at_the_conduction_band_Å3": {"r²SCAN": 29.1, "HSE06": 30.1, "PBEsol": 27.6}}, "saddle": {"charge": 1, "net_spin_μB": 0, "structure_in_r²SCAN": {"point_group_within_0.1_Å": "2", "in_words": "One Na lies between the sites, with 4 O at 2.18 to 2.22 Å, 2 Si at 2.76 to 2.81 Å and 2 Si at 2.98 to 2.99 Å. The host's other largest moves are Si by 0.36 Å and O by 0.30 Å.", "nearest_atoms_Å": ["Na 0.00 0.00 0.00", "O -1.86 -0.96 -0.59", "O 0.11 -2.09 0.65", "O 1.53 1.19 -1.06", "O 0.31 1.90 1.11", "Si -1.36 -2.40 0.02", "Si 1.43 2.42 0.02", "Si -1.16 2.04 1.83", "Si 2.41 0.00 -1.77", "O -2.32 -2.86 1.21"]}, "Bader_charges_and_volumes_in_r²SCAN": "Na +0.89 e and 8.2 Å³", "elastic_dipole_eV": {"r²SCAN": [3.2, 5.7, 1.4, 0.3, -0.4, 2.2], "HSE06": [2.6, 4.8, 0.7, -0.1, -0.4, 1.9], "PBEsol": [2.9, 4.8, 1.2, 0.0, -0.5, 2.0]}, "relaxation_volume_Å3": {"r²SCAN": 15.2, "HSE06": 14.3, "PBEsol": 16.3}, "relaxation_volume_with_the_Fermi_level_at_the_conduction_band_Å3": {"r²SCAN": 30.1, "HSE06": 31.1, "PBEsol": 28.8}}, "hop": {"largest_moves_between_its_ends": "Na by (0.2, -0.1, 1.8) Å", "barrier_eV": {"r²SCAN": 0.07, "HSE06": 0.05, "PBEsol": 0.06}, "migration_dipole_eV": {"r²SCAN": [-1.1, 1.5, 0.3, 0.3, -0.4, 2.2], "HSE06": [-0.9, 1.2, 0.3, -0.1, -0.4, 1.9], "PBEsol": [-0.8, 1.2, 0.3, 0.0, -0.5, 2.0]}, "migration_volume_Å3": {"r²SCAN": 1.0, "HSE06": 1.0, "PBEsol": 1.1}, "slopes_of_the_barrier": {"meV_per_%_of_biaxial_strain": {"(0 0 1)": {"r²SCAN": -4, "HSE06": -3, "PBEsol": -4}}, "meV_per_%_of_strain_under_uniaxial_stress": {"[1 0 0]": {"r²SCAN": 14, "HSE06": 10, "PBEsol": 9}, "[1 1 0]": {"r²SCAN": -33, "HSE06": -25, "PBEsol": -29}, "[0 1 0]": {"r²SCAN": 14, "HSE06": 11, "PBEsol": 15}}}, "classical_rates_with_an_assumed_prefactor_of_1e13_per_s": {"at_400_°C": "A method's barrier is under 3 kT, so such a rate doesn't apply."}}, "agreement_of_the_methods": "Each of the defect's volumes and slopes has 3 methods. Of the 8 that aren't close to zero, they agree on every sign, and their range is a median 13% of the largest size. With r²SCAN in VASP at 600 eV, on the same lattice, elastic constants and k-points, the migration volume is 0.9 Å³ against 1.0, which differs by 1% of the host's volume per atom. Its dipole's components change by up to 0.0 eV and its principal values by 0.0, of at most 2.8. That repeat's volume is rough in this host. ", "series_in_r²SCAN": {"hydrostatic_pressure": {"volume_change_%": [-1.5, 0.0, 1.5], "pressure_GPa": [0.59, 0.0, -0.55], "lowest_form": {"mean_distance_from_Na_to_its_4_nearest_O_Å": [2.263, 2.268, 2.274]}, "saddle": {"mean_distance_from_Na_to_its_4_nearest_O_Å": [2.193, 2.2, 2.207]}, "barrier_eV": [0.074, 0.07, 0.067]}, "biaxial_strain_on_(0 0 1)": {"strain_%": [-2.0, -1.0, 0.0, 1.0, 2.0], "stress_GPa": [-2.01, -0.96, 0.0, 0.89, 1.7], "volume_change_per_unit_strain": 1.77, "lowest_form": {"mean_distance_from_Na_to_its_4_nearest_O_Å": [2.256, 2.262, 2.268, 2.275, 2.281]}, "saddle": {"mean_distance_from_Na_to_its_4_nearest_O_Å": [2.179, 2.189, 2.2, 2.21, 2.221]}, "barrier_eV": [0.081, 0.075, 0.07, 0.066, 0.063]}, "uniaxial_stress_along_[1 0 0]_unless_another_is_named": {"strain_%": [-1.0, 0.0, 1.0], "stress_GPa": [-0.77, 0.0, 0.77], "volume_change_per_unit_strain": 0.74, "lowest_form": {"direction": ["[1 0 0]", null, "[1 1 0]"], "mean_distance_from_Na_to_its_4_nearest_O_Å": [2.269, 2.268, 2.268]}, "saddle": {"direction": ["[1 0 0]", null, "[1 1 0]"], "mean_distance_from_Na_to_its_4_nearest_O_Å": [2.199, 2.2, 2.208]}, "barrier_eV": [0.101, 0.07, 0.059]}}, "run_times": ["r²SCAN relaxation and search for lower states of the perfect supercell, in our DFT code (144 atoms): 97 s on 8 vCPUs (AMD EPYC).", "r²SCAN relaxation and search for lower states, in our DFT code (145 atoms): 137 s on 8 vCPUs (AMD EPYC).", "r²SCAN relaxations and searches for lower states under strain of the perfect supercell, in our DFT code, 4 runs (144 atoms): 152 to 279 s each on 8 vCPUs (AMD EPYC).", "r²SCAN relaxations and searches for lower states under strain, in our DFT code (145 atoms): 695 s on 8 vCPUs (AMD EPYC).", "r²SCAN saddle search and search for lower states, in our DFT code (145 atoms): 313 s on 8 vCPUs (AMD EPYC).", "r²SCAN saddle searches and searches for lower states under strain, in our DFT code (145 atoms): 558 s on 8 vCPUs (AMD EPYC).", "HSE06 relaxation and search for lower states of the perfect supercell, in our DFT code (144 atoms): 24 s on one H200.", "HSE06 relaxation and search for lower states, in our DFT code (145 atoms): 31 s on one H200.", "HSE06 saddle search and search for lower states, in our DFT code (145 atoms): 34 s on one H200.", "PBEsol relaxation and search for lower states of the perfect supercell, in our DFT code (144 atoms): 44 s on 8 vCPUs (AMD EPYC).", "PBEsol relaxation and search for lower states, in our DFT code (145 atoms): 43 s on 8 vCPUs (AMD EPYC).", "PBEsol saddle search and search for lower states, in our DFT code (145 atoms): 45 s on 8 vCPUs (AMD EPYC)."]}